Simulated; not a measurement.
{"formula": "PbF2", "space_group": "Fm-3m", "property": "relaxed structure and ground state", "method": {"name": "vdW-DF-cx", "program": "VASP 6.6.1", "in_general": "The crystal is relaxed with density functional theory in VASP, a plane-wave PAW code, using vdW-DF-cx, a nonlocal van der Waals functional, with spin. DFT starts from a learned potential's guess (PET-MAD or PET-OMat) where that lies near the starting structure, and from the starting structure too where the guess goes far. A few collinear magnetic orders are tried wherever a moment survives, and the relaxation keeps the starting symmetry unless such an order lowers it. All this is at 0 K, for perfectly ordered crystals, without zero-point energy, spin–orbit coupling or a Hubbard U. VASP gives the energies, forces and stresses, and our own optimiser moves the atoms and the cell, with the stress corrected for the finite cutoff.", "caveats": ["Spin–orbit coupling, which is left out, may narrow this gap. In our tests on 186 insulators with lead, pooled over methods from PBE and r²SCAN to hybrids and G₀W₀, it took 0.3 eV off the gap in the median, and up to 1.4."]}, "values": {"volume_Å3_per_atom": 17.33, "density_g_per_cm3": 7.83, "formation_energy_eV_per_atom": -2.376, "band_gap_eV": 4.43, "least_direct_gap_eV": 4.58, "magnetic_order": "none"}, "structure": {"cell": {"a": 5.924}, "sites": [["Pb", "4a", 0, 0, 0], ["F", "8c", 0.25, 0.25, 0.25]], "relaxed_in": "vdW-DF-cx", "starting_structure": "a measured one from the Crystallography Open Database", "before_relaxation": {"space_group": "Fm-3m", "cell": {"a": 5.94}, "sites": [["Pb", "4a", 0, 0, 0], ["F", "8c", 0.25, 0.25, 0.25]]}}, "measured": ["Measured at an unlisted temperature: a = 5.940 Å (Achary and Tyagi, Powder Diffraction, 2005; COD 9014557). The relaxed volume is 0.8% smaller."], "notes_on_the_results": {"notes": ["Relaxed PbF₂: space group Fm-3m, 3 atoms in the primitive cell, 17.33 Å³ per atom, 7.83 g/cm³", "Neighbours: Pb has 8 F at 2.57 Å [PbF₈ cube]. F has 4 Pb at 2.57 Å.", "Formation energy: −2.376 eV per atom, from fcc Pb (space group Fm-3m) and F₂ molecules.", "Magnetism: no moments survive from a start with parallel spins.", "Band gap (vdW-DF-cx): 4.43 eV, indirect, from W to X. The least direct gap is 4.58 eV, at X. Spin–orbit coupling, which is left out, may narrow this gap. In our tests on 186 insulators with lead, pooled over methods from PBE and r²SCAN to hybrids and G₀W₀, it took 0.3 eV off the gap in the median, and up to 1.4."]}, "run_times": {"this_calculation": ["VASP, vdW-DF-cx single point (3 atoms, 5×5×5 k-mesh, spin-polarised, light settings): 16 s on 16 vCPUs (AMD EPYC).", "The learned potential PET-OMat, finite-difference Hessian to precondition DFT's relaxation, 2 runs (3 atoms): 7 to 8 s each on 4 vCPUs (AMD EPYC).", "VASP, vdW-DF-cx relaxation, 2 runs (3 atoms, 3 steps): 37 s (7×7×7 k-mesh) and 41 s (5×5×5 k-mesh) on 16 vCPUs (AMD EPYC).", "VASP, vdW-DF-cx single point with band energies (3 atoms, 6×6×6 k-mesh, bands at 56 k-points): 26 s on 16 vCPUs (AMD EPYC).", "Together these used 33 vCPU-minutes."]}}